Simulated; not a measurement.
{"formula": "YNiIn5", "space_group": "P4/mmm", "property": "Bader charges", "method": {"name": "r²SCAN, with Bader's analysis of the density", "program": "our DFT code", "known_error": "In our tests on over 100 crystals, our DFT code's and VASP's mean charges of an element differed by 0.01 e in the median, and by about 0.3 e at most, in perchlorates, where our DFT code's match a calculation with all the electrons."}, "notes": ["Sites are numbered by element in the order of the structure's list, and are given only where an element's atoms differ by 0.05 e or more.", "A Bader charge is not an oxidation state: in a salt it's usually smaller, and in an alloy it also counts how the atoms share the space.", "Our own script averages the atoms' charges, and gives any maximum of the density on a bond between two like atoms of a non-metal or metalloid to those atoms.", "Electrons between the atoms, as in an electride, count as an atom's unless the density has a maximum there."], "structure": {"cell": {"a": 4.578, "c": 7.441}, "sites": [["Y", "1a", 0, 0, 0], ["Ni", "1b", 0, 0, 0.5], ["In", "1c", 0.5, 0.5, 0], ["In", "4i", 0, 0.5, 0.305]], "relaxed_in": "r²SCAN", "starting_structure": "a calculated one from the Alexandria database"}, "values": {"mean_charges_e": {"Y": 1.47, "Ni": -0.51, "In": -0.19}, "charges_of_unlike_sites_e": {"In1": -0.5, "In2": -0.12}, "mean_basin_volumes_Å3": {"Y": 16.7, "Ni": 16.0, "In": 24.7}}, "ground_state": {"method": "r²SCAN", "program": "our DFT code", "energy_above_hull_meV_per_atom": 2, "magnetic_order": "none"}, "run_times": {"this_property": ["Our DFT code, r²SCAN single point with Bader charges (7 atoms, 576 k-points): 26 s on 4 vCPUs (AMD EPYC)."]}}